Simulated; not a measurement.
{"formula": "C2H8Cl6CuNZr", "space_group": "P2_1/c", "property": "effective masses", "method": {"name": "r²SCAN+rVV10 without spin–orbit coupling or phonons, as the bare bands' conductivity masses, averaged over each edge's carriers at 300 K", "program": "The DFT code and BoltzTraP2 26.3.1"}, "notes": ["A carrier's mass is the harmonic mean over directions.", "The distance to the next band is the least at one k-point, among the states within 0.1 eV of the edge.", "A density-of-states mass gives the effective density of states at 300 K, and can lie under the conductivity mass where a band isn't parabolic.", "Values are capped at 50 mₑ. A heavier mass is only rough, and the interpolation's noise can make it far too light.", "The remaining notes are on the crystal's structure and ground state.", "r²SCAN binds monovalent Cu in halides too weakly against divalent Cu and the metal, by 0.3 to 0.5 eV for each Cu atom in our tests against measurement. So it makes the real CuCl, CuBr and CuI unstable, and halides with less Cu too stable.", "r²SCAN+rVV10 puts Cu's and Ag's filled d levels too high, so such a compound's gap is typically 0.6 to 1.1 eV too narrow, and can close."], "caution": "Some of these results are doubtful; see the notes after them.", "values": {"electron_mass_mₑ": 11, "electron_masses_by_direction_mₑ": {"at 4° from a": 7.0, "along b": 9.1, "at 4° from the normal to the ab plane": "over 50"}, "electron_density_of_states_mass_mₑ": 13, "effective_density_of_conduction_states_at_300_K_per_cm3": 1.2e+21, "conduction_bottom_at": "Γ", "distance_to_the_next_conduction_band_eV": 0.0, "hole_mass_mₑ": 26, "hole_masses_by_direction_mₑ": {"along b": 19, "at 6° from a": 19, "at 6° from the normal to the ab plane": "over 50"}, "hole_density_of_states_mass_mₑ": 18, "effective_density_of_valence_states_at_300_K_per_cm3": 1.9e+21, "valence_top_at": "Γ", "distance_to_the_next_valence_band_eV": 0.0}, "structure": {"cell": {"a": 10.099, "b": 9.415, "c": 12.44, "beta": 109.29}, "sites": [["N", "4e", 0.1695, 0.1893, 0.3027], ["H", "4e", 0.0954, 0.2317, 0.7793], ["H", "4e", 0.115, 0.0957, 0.2973], ["H", "4e", 0.1742, 0.1675, 0.136], ["H", "4e", 0.1959, 0.2021, 0.477], ["H", "4e", 0.3006, 0.2114, 0.7246], ["H", "4e", 0.3382, 0.1236, 0.4437], ["H", "4e", 0.3251, 0.1012, 0.2448], ["H", "4e", 0.313, 0.1887, 0.9313], ["Cu", "4e", 0.2411, 0.6975, 0.232], ["Zr", "4e", 0.2532, 0.7427, 0.5009], ["C", "4e", 0.2484, 0.1866, 0.2207], ["C", "4e", 0.2612, 0.2087, 0.423], ["Cl", "4e", 0.0547, 0.5992, 0.8969], ["Cl", "4e", 0.094, 0.6516, 0.6056], ["Cl", "4e", 0.1495, 0.5615, 0.3441], ["Cl", "4e", 0.3576, 0.5674, 0.1416], ["Cl", "4e", 0.3915, 0.6649, 0.8826], ["Cl", "4e", 0.4294, 0.5737, 0.5988]], "relaxed_in": "r²SCAN+rVV10", "starting_structure": "a measured one from the Crystallography Open Database"}, "ground_state": {"method": "r²SCAN+rVV10", "program": "dft", "energy_above_hull_meV_per_atom": 39, "magnetic_order": "none"}, "notes_on_the_results": {"notes": ["Electrons, whose edge lies at Γ: 7.05 mₑ at 4° from a, 9.10 along b and 58 at 4° from the normal to the ab plane, with a harmonic mean of 11.2. Their density-of-states mass, with all bands and valleys, is 13.2 mₑ. At the edge's own wavevector, the next band lies 0.01 eV higher. Among the states within 0.1 eV of the edge, that vertical distance falls to zero.", "Holes, whose edge lies at Γ: 19.0 mₑ along b, 19.4 at 6° from a and 85 at 6° from the normal to the ab plane, with a harmonic mean of 25.9. Their density-of-states mass, with all bands and valleys, is 17.7 mₑ. At the edge's own wavevector, the next band lies 0.01 eV lower. Among the states within 0.1 eV of the edge, that vertical distance falls to zero."], "on_the_method": {"known_error": "We have no test on bands as narrow as its electrons' and holes', whose masses depend strongly on the functional, and whose real carriers often hop as small polarons."}}, "run_times": {"this_property": ["r²SCAN+rVV10 single point with band energies, 6 runs (76 atoms, 12 k-points): from 13 s (bands at 1 k-point) to 2.6 min (bands at 320 k-points) on 16 vCPUs (AMD EPYC), summing to 8.0 min.", "BoltzTraP2, band interpolation and Boltzmann transport (76 atoms, 24 bands, 186 irreducible k-points): 6 s on 4 vCPUs (AMD EPYC).", "Together these used 2.1 vCPU-hours."]}}